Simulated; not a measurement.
{"formula": "W2Ru5AlB2", "space_group": "P4/mbm", "property": "relaxed structure and formation energy", "method": {"name": "r²SCAN", "program": "dft", "known_error": "On alloys and other crystals with few anions or none in our tests, it missed measured formation enthalpies by 0.05 eV per atom and volumes by 1.5% on average. Its competing phases and elements may have used any of our builds. Put on one zero, their energies agreed within 0.13 meV per atom in nine of ten, but about one magnetic run in fifty ended in another state."}, "notes": ["A learned potential took the relaxation's first steps, and DFT finished it. No distortion of lower symmetry was looked for, except any that an order of spins or orbitals brings, so the crystal may be unstable against one.", "The values with spin–orbit coupling rest on a further run, with no atom moved. All the others leave it out.", "The hull is built from a list of measured and predicted phases of these elements, in the same method. Most of those were relaxed by a learned potential and then loosely by DFT, which in a few left the potential's cell as it was.", "In our tests the cohesive energies of 22 transition metals missed by 0.4 eV per atom on average, and a compound carries its elements' errors in proportion.", "The states at the Fermi level are averaged over about 0.1 eV.", "A label such as Ru1 counts that element's sites, in the structure's order.", "Our list of phases has no other structure of this formula, so none was compared."], "values": {"formation_energy_eV_per_atom": -0.399, "energy_above_hull_meV_per_atom": 0, "cohesive_energy_eV_per_atom": 6.74, "band_gap_eV": 0.0, "states_at_fermi_level_per_eV_per_atom": 0.21, "unenhanced_sommerfeld_coefficient_mJ_per_K2_per_mol_of_atoms": 0.49, "density_g_per_cm3": 12.41, "volume_Å3_per_atom": 12.33, "magnetic_order": "none", "formation_energy_with_spin_orbit_eV_per_atom": -0.392, "band_gap_with_spin_orbit_eV": 0.0, "states_at_fermi_level_with_spin_orbit_per_eV_per_atom": 0.21, "dimensions_of_bonding": 3, "is_polar": false, "nearest_neighbours_Å": {"Ru–B": 2.13, "Ru–Al": 2.54, "W–B": 2.56}, "neighbours": {"W": "3 B (1 at 2.56 and 2 at 2.85 Å), 10 Ru (2 at 2.75, 4 at 2.77 and 4 at 2.87 Å) and 2 W at 2.89 Å", "Ru1": "4 B at 2.18 Å, 6 Ru (4 at 2.70 and 2 at 2.89 Å) and 4 W at 2.75 Å", "Ru2": "2 B at 2.13 Å (86° apart), 2 Al at 2.54 Å, 6 Ru at 2.70 to 2.95 Å and 4 W (2 at 2.77 and 2 at 2.87 Å)", "Al": "8 Ru at 2.54 Å and 2 Al at 2.89 Å", "B": "6 Ru (4 at 2.13 and 2 at 2.18 Å) and 3 W (1 at 2.56 and 2 at 2.85 Å)"}, "shortest_distances_of_other_pairs_Å": {"W–Al": 3.39}, "lowest_mixture_of_other_formulas": [{"formula": "WRu2B", "space_group": "C2/m", "share_of_atoms": 0.667, "formation_energy_eV_per_atom": -0.222, "structure_is_from": "our own calculations"}, {"formula": "WRu4Al3", "space_group": "I4/mmm", "share_of_atoms": 0.267, "formation_energy_eV_per_atom": -0.668, "structure_is_by_analogy": true}, {"formula": "RuB", "space_group": "P-6m2", "share_of_atoms": 0.067, "formation_energy_eV_per_atom": -0.356, "structure_is_by_analogy": true}], "energy_above_that_mixture_meV_per_atom": -49}, "structure": {"cell": {"a": 9.233, "c": 2.893}, "sites": [["W", "4g", 0.1787, 0.6787, 0], ["Ru", "2c", 0, 0.5, 0.5], ["Ru", "8j", 0.0677, 0.2155, 0.5], ["Al", "2a", 0, 0, 0], ["B", "4g", 0.3748, 0.8748, 0]], "relaxed_in": "r²SCAN", "before_relaxation": {"source": "a calculated one from the Alexandria database", "space_group": "P4/mbm", "cell": {"a": 9.31, "c": 2.911}, "sites": [["W", "4g", 0.1791, 0.6791, 0], ["Ru", "2c", 0, 0.5, 0.5], ["Ru", "8j", 0.0669, 0.2155, 0.5], ["Al", "2a", 0, 0, 0], ["B", "4g", 0.3747, 0.8747, 0]]}}, "notes_on_the_results": {"notes": ["The formation energy is relative to bcc W, hcp Ru, fcc Al and α-rhombohedral B.", "The relaxed crystal is itself among the listed phases, one from Alexandria.", "No lower state came from starting with parallel spins.", "Its electrons could fill whole bands, but these overlap the next by at least 1.87 eV."]}, "run_times": {"relaxation_and_ground_state": ["The learned potential PET-MAD, first guess at the structure, which DFT may not use (20 atoms): 14 s on 4 vCPUs (AMD EPYC).", "r²SCAN single point, 4 runs (20 atoms): from 18 s (40 k-points, spin-polarised) to 36 s (126 k-points, spin-polarised, light settings) on 4 vCPUs (Intel Xeon), summing to 1.8 min.", "r²SCAN single point (20 atoms, 352 k-points): 12 s on 16 vCPUs (AMD EPYC).", "r²SCAN relaxation (20 atoms, 144 k-points, 6 steps): 12 s on 16 vCPUs (AMD EPYC).", "r²SCAN single point with band energies (20 atoms, 162 k-points, bands at 120 k-points): 18 s on 16 vCPUs (AMD EPYC).", "r²SCAN single point with density of states (20 atoms, 108 k-points, 864-point k-mesh for the density of states): 22 s on 16 vCPUs (AMD EPYC).", "r²SCAN+SOC single point with density of states (20 atoms, 108 k-points, 864-point k-mesh for the density of states): 48 s on 16 vCPUs (AMD EPYC).", "Together these used 38 vCPU-minutes."]}}